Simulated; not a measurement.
{"series": "Scattering at B2-RuSi(110), with roughness on the atoms' scale", "what_changes": "the roughness", "about": "These values are gathered from the members' own records, and the series may have further members that aren't given here. A pair of members is compared in the methods that have both. The methods disagree on it if two put it in opposite orders, each by more than any stated margin, and it's otherwise too close to tell if one is within that margin. Signs are counted likewise. A percentage is null where the mean size is within the margin. Agreement between methods doesn't show that they're right.", "quantities": [{"quantity": "drift_lost", "methods_and_checks": ["Plane-wave PAW DFT in the DFT code gave the probabilities with which the face reflects each Bloch state at the Fermi level of a half-infinite crystal into each other one. Boltzmann's equation then gave what that costs a current along the face, with the crystal's own band velocities and one mean free path for all states. Nothing is fitted. Structures were relaxed in r²SCAN (with rVV10 under a sheet), in cells about 1 nm wide, but for steps and ordered layers. A learned potential first relaxed any defects and roughness, and annealed or melted any cover that was laid at random, which may have ordered. All methods share those structures. Faces and their endings were chosen by their geometry, and not by their energies. drift_lost is 0 for a face that keeps every electron's velocity along it, and 1 for a diffuse one, and it passes 1 where electrons are turned back. One minus it is the specularity that gives a thick film the same resistivity under Fuchs' boundary condition on this crystal's own Fermi surface. That isn't the one that the free-electron formula would fit, nor the share that keeps its wavevector. The added resistivity times the thickness is for one such face on a film that is much thicker than the mean free path, and doesn't depend on that path. Both are means over the current's directions in the face, unless one is named. A point defect's cross-section is the rise in drift_lost over the flat bare face's, times the area for each defect. The atoms are frozen. Left out are roughness on scales beyond the cell, any conduction by surface states or by a covering layer itself, collisions while an electron lingers at the face, and a thin film's own quantised bands. This method missed its lab check. The main method differed from 14 measured rises in resistivity of thin single-crystal films, of 6 elemental metals, by a factor of 1.8 on average (all too low), with a guessed roughness or cover and the other face diffuse. In the one magnet it was over fourfold too low. It differed from 12 measured effects of covering or roughening a face by a factor of 2.0 on average, and on differences between one metal's covers did hardly better than predicting none. Nearly all of those measurements are from one laboratory. No compound has a firm check. Earlier calculations of scattering at faces missed too. For adsorbates in eight small cells, a cutoff of 570 eV, a thicker slab and a denser self-consistent mesh each moved drift_lost by at most 1.5%, four times the summed k-points by at most 3% (but one bare face's by 7%), and a deeper and finer relaxation by at most 6%. Cells 1.5 times as wide moved it by at most 3% for four rough faces and by +13% for an oxidised one, and raised four lone adsorbates' cross-sections by 0 to 23%. A smearing of 0.2 eV can itself change a face's reflections. Quantum wave packets, in tight-binding models fitted to DFT, were run on wide unrelaxed films 4 to 10 nm thick, with a lifetime of 15 fs. Their rise over the bulk's resistivity was the following multiple of this model's for the same finite film: 1.07 to 1.4 for rough Cu(111) and Cu(100), 1.4 to 1.6 for rough Rh(111), 1.6 to 2.4 for rough Mo(100), 0.8 to 0.9 for flat Cu(111), 1.2 to 1.3 for flat Rh(111), and 1.6 to 1.9 for flat Mo(100). On flat Cu(100) they gave a rise of 2 to 4%, where this model gives under 0.5%."], "members": [{"member": "flat and bare", "r²SCAN": 0.277, "PBEsol": 0.257, "LAK": 0.292}, {"member": "half of a further layer, on random sites", "note": "A whole layer of the conductor is 2.06 Å thick. Its own record has a doubt.", "r²SCAN": 0.569, "PBEsol": 0.578, "LAK": 0.581}, {"member": "half of a further layer, as a strip between two straight steps", "note": "A whole layer of the conductor is 2.06 Å thick. Its steps are about 12.4 Å apart.", "r²SCAN": 0.462, "PBEsol": 0.462, "LAK": 0.467}], "agreement": {"margin": 0.02, "all methods": {"on_each_member's_sign": {"agree": 3, "disagree": 0}, "on_each_pair's_order": {"agree": 3, "disagree": 0}}, "PBEsol against r²SCAN": {"on_each_member's_sign": {"agree": 3, "disagree": 0}, "on_each_pair's_order": {"agree": 3, "disagree": 0}, "mean_difference": -0.00367, "mean_absolute_difference_as_percent_of_the_mean_size": 2.2, "mean_absolute_difference_in_changes_between_members_as_percent_of_their_mean_size": 9.9}, "LAK against r²SCAN": {"on_each_member's_sign": {"agree": 3, "disagree": 0}, "on_each_pair's_order": {"agree": 3, "disagree": 0}, "mean_difference": 0.0107, "mean_absolute_difference_as_percent_of_the_mean_size": 2.4, "mean_absolute_difference_in_changes_between_members_as_percent_of_their_mean_size": 3.4}}}]}